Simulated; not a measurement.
{"formula": "Ba3LaNb2O9", "space_group": "P-3m1", "property": "magnetic moments under pressure", "method": {"name": "r²SCAN, from cells of slightly less and more volume with the shape and atoms relaxed, at 0 K", "program": "dft", "known_error": "In our tests of r²SCAN on three strongly magnetic metals, the net moment's fall with pressure was within 12% of the measured one in two of them, but three times too small in YFe₂, and in 29 crystals whose d ln m/d ln V was 1 or more, another meta-GGA found no magnetic order in half, and typically differed by a factor of two in the rest."}, "notes": ["The remaining notes are on the crystal's structure and ground state.", "Without a U, r²SCAN can turn an insulating oxide or halide with moments into a metal.", "r²SCAN can give a metal moments that are too large, or that the real one lacks, and can choose the wrong order."], "caution": "The crystal's structure or ground state is in some doubt; see the notes after the results.", "values": {"log_moment_slope_with_log_volume": null, "hydrostatic_bulk_modulus_GPa": 125}, "structure": {"cell": {"a": 5.983, "c": 7.55}, "sites": [["Ba", "1a", 0, 0, 0], ["Ba", "2d", "1/3", "2/3", 0.3076], ["La", "1b", 0, 0, 0.5], ["Nb", "2d", "1/3", "2/3", 0.8409], ["O", "3e", 0.5, 0, 0], ["O", "6i", 0.1772, 0.8228, 0.6954]], "relaxed_in": "r²SCAN", "starting_structure": "a calculated one from the Alexandria database"}, "ground_state": {"method": "r²SCAN", "program": "dft", "energy_above_hull_meV_per_atom": 34, "magnetic_order": "ferromagnetic", "kind_of_order_is_decided_in_this_method": false}, "notes_on_the_results": {"notes": ["With 2% less and more volume (steps of 0.02 in ln V), and the shape and atoms relaxed, in the same magnetic order, the pressure changes by +2.67 and −2.34 GPa, which is a bulk modulus of 125 GPa. Each 1% of volume changes a by 0.23% and c by 0.54%.", "The moments are too weak for a slope, at 0.026 μB per atom. From the squeezed cell to the stretched one, the integral of the spin density's size is 0.020, 0.026 and 0.033 μB per atom.", "The remaining notes are on the crystal's structure and ground state.", "The magnetic order is undecided, since the lowest states are too close to rank with confidence.", "The ground state's Fermi level lies about 0.4 eV above a gap of about 3.2 eV, with 1 electron between them for every 15 atoms."]}, "run_times": {"this_property": ["r²SCAN relaxation in a fixed cell, 5 runs (15 atoms, 525 k-points, spin-polarised): from 26 s (3 steps) to 40 s (5 steps) on 16 vCPUs (AMD EPYC), summing to 2.8 min."]}}